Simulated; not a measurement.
{"material": "ZrO2 with Ti on 6.25% of the cation sites, as a (001) film at -2% biaxial strain", "wanted": "its permittivity, stiffness and piezoelectric constants", "series": ["Fluorite oxides with 2 Ti on cation sites, in a cell of 32 formula units, as a (001) film at -2% strain: the host changes", "ZrO2 with 2 X on cation sites, in a cell of 32 formula units, as a (001) film at -2% strain: the element X changes", "ZrO2 with 2 Ti on cation sites, in a cell of 32 formula units, as a (001) film: the strain changes", "ZrO2 with n Ti on cation sites, in a cell of 32 formula units, as a (001) film at -2% strain: the number n changes"], "method": "Plane-wave PAW DFT in our DFT code, at 0 K, in a neutral periodic cell of 32 formula units, Zr30Ti2O64, with a smooth cutoff centred at 570 eV (510 in HSE06). Structures were searched with the learned potential PET-MAD, and relaxed on the forces of r²SCAN+rVV10. The cations are in one fixed quasi-random arrangement. The search for the tetragonal phase leans against forms in which Hf and Zr lose their eighth bond, so such a form can lie lower. The film is a bulk cell with no surfaces, whose plane is held at this strain from the same composition's stress-free polar phase (positive is tensile). It can stretch and shear out of that plane. The other phases are clamped to that plane, each in the lowest of the orientations that fit it best. One that wasn't found may last in an orientation that fits less well. Values in r²SCAN, PBEsol and LDA are each relaxed again in that functional, on its own lattice. Gaps are between the last filled and the first empty level on four k-points that include Γ, after a search for lower electronic states, and HSE06's are on the r²SCAN+rVV10 structures. Optical permittivities and Born charges are by perturbation theory, on k-points that our DFT code refines. The ions' harmonic response, the stiffness and the Berry phases are by finite differences on the k-point (¼, ¼, ¼).", "definitions": "Permittivities are relative and at fixed strain, stiffnesses are at fixed field, and piezoelectric constants are the proper ones. All are those of one domain, with no part from moving walls, hopping defects or a change of phase. Axes 1, 2 and 3 are x, y and z, which lie along or near each cell's a, b and c. In the polar phase a is the long axis, and c points along the polarisation as counted from the fluorite structure. The tetragonal phase has a cell like the fluorite's, and its fourfold axis is that of its largest shift, which is usually a. d33f is along the normal of the film, with the plane across it clamped. A mean is a third of the trace. Stiffnesses are the slopes of the stress in the strained state, and C13 is that of σ3. The effective polar frequency is that at which one vibration with all the Born charges' strength would give the ions' part of the permittivity. The shifts are means along axis 3, for a field or a strain along it, and linearity is tested only there. Coordinations are Hoppe's effective ones.", "known_errors": ["Mean errors of r²SCAN+rVV10 against measurements at room temperature, with marks that were set beforehand: monoclinic and polar fluorites' static permittivity, 17% on 4 values (mark 25%); bulk yttria-stabilised zirconia's static permittivity, 21% on 4 values (mark 20%) and 44% on 1 change with doping, which misses; doped tetragonal and cubic films' static permittivity, 41% on 6 values (mark 25%), which misses; yttria-stabilised zirconia's optical permittivity, 9% on 1 value (mark 10%).", "For HfO2 and its alloys alone, the sizes were off by these amounts: static permittivity −31 to +145% (8 values).", "For ZrO2 and its alloys alone, the sizes were off by these amounts: static permittivity −11 to +27% (6 values); optical permittivity +9% (1 value).", "Laboratories differ by up to about half on these permittivities. Stiffnesses, piezoelectric constants, strained films and uncompensated vacancies weren't checked against measurements.", "Against denser k-meshes, in one or two doped cells, the semilocal permittivities, stiffnesses and e33 moved by 0.2% at most, and the shears' e by under 2%, but the one k-point splits tetragonal HfO2's two equal principal values by up to 6%.", "In 16 polar cells VASP, along our DFT code's patterns of shifts, differed on average by 2.9% in the ions' part of ε33, 3.7% in e33 and 0.6% in C33.", "In 3 doped hafnias, the standard deviation between two or three quasi-random arrangements was 0 to 2% in the monoclinic phase's mean static permittivity, 1 to 5% in the polar one's, 18 to 39% in the tetragonal one's and 7 to 43% in e33.", "In 5 doped zirconias, the standard deviation between two or three quasi-random arrangements was 0 to 1% in the monoclinic phase's mean static permittivity, 1 to 10% in the polar one's, 2 to 7% in the tetragonal one's and 3 to 32% in e33."], "doubts": ["Some of these results are doubtful; see the notes after them."], "phases": {"polar orthorhombic (Pca2₁)": {"mean_static_permittivity": {"r²SCAN+rVV10": 25.1, "r²SCAN": 26.1, "PBEsol": 26.3, "LDA": 24.6}, "static_permittivity_normal_to_the_film": {"r²SCAN+rVV10": 27.7, "r²SCAN": 29.0, "PBEsol": 28.2, "LDA": 26.2}, "static_permittivity_11_22_33": {"r²SCAN+rVV10": [21.5, 26.2, 27.7], "r²SCAN": [22.2, 27.2, 29.0], "PBEsol": [22.7, 28.1, 28.2], "LDA": [21.2, 26.3, 26.2]}, "mean_optical_permittivity": {"r²SCAN+rVV10": 5.19, "r²SCAN": 5.17, "PBEsol": 5.67, "LDA": 5.65}, "e33_C_per_m2": {"r²SCAN+rVV10": -1.02, "r²SCAN": -0.93, "PBEsol": -0.91, "LDA": -1.17}, "e31_C_per_m2": {"r²SCAN+rVV10": -1.23, "r²SCAN": -1.59, "PBEsol": -1.09, "LDA": -0.79}, "e32_C_per_m2": {"r²SCAN+rVV10": -2.23, "r²SCAN": -2.27, "PBEsol": -2.06, "LDA": -1.98}, "e15_C_per_m2": {"r²SCAN+rVV10": -0.14, "r²SCAN": -0.21, "PBEsol": -0.13, "LDA": -0.06}, "e24_C_per_m2": {"r²SCAN+rVV10": 0.9, "r²SCAN": 0.89, "PBEsol": 0.96, "LDA": 0.97}, "d33f_pm_per_V": {"r²SCAN+rVV10": -2.57, "r²SCAN": -2.33, "PBEsol": -2.35, "LDA": -2.89}, "C11_C22_C33_GPa": {"r²SCAN+rVV10": [436, 387, 400], "r²SCAN": [412, 386, 401], "PBEsol": [424, 376, 389], "LDA": [458, 396, 406]}, "C23_C13_C12_GPa": {"r²SCAN+rVV10": [143, 130, 189], "r²SCAN": [140, 119, 174], "PBEsol": [142, 131, 187], "LDA": [151, 148, 209]}, "C44_C55_C66_GPa": {"r²SCAN+rVV10": [89, 98, 144], "r²SCAN": [87, 91, 138], "PBEsol": [82, 92, 137], "LDA": [87, 101, 147]}, "gap_eV": {"r²SCAN+rVV10": 3.46, "r²SCAN": 3.44, "PBEsol": 3.06, "LDA": 3.08, "HSE06": 4.73}, "lattice_constants_A": {"r²SCAN+rVV10": [5.159, 4.94, 5.132], "r²SCAN": [5.182, 4.951, 5.142], "PBEsol": [5.144, 4.929, 5.122], "LDA": [5.097, 4.895, 5.086]}, "what_explains_them_in_r²SCAN+rVV10": {"angles_deg": [90.2, 90.0, 90.0], "volume_per_cation_site_A3": 32.69, "density_g_per_cm3": 6.121, "by_element": {"Ti": {"coordination": 6.3, "bond_A": 2.019, "bader_charge_e": 2.36, "mean_born_charge_e": 5.26, "shift_against_O_pm_per_MV_per_cm": 1.02, "shift_against_O_pm_per_percent_of_strain": -0.91}, "Zr": {"coordination": 6.8, "bond_A": 2.129, "bader_charge_e": 2.69, "mean_born_charge_e": 5.4, "shift_against_O_pm_per_MV_per_cm": 0.89, "shift_against_O_pm_per_percent_of_strain": -0.89}, "O": {"coordination": 3.4, "bond_A": 2.118, "bader_charge_e": -1.33, "mean_born_charge_e": -2.7}}, "mean_stress_in_the_plane_GPa": -9.4, "anions'_mean_polar_shift_A": 0.306, "effective_polar_frequency_per_cm": 316, "ions'_part_of_the_permittivity_33": {"linear": 22.6, "between fields of ±1 MV/cm": 22.6}, "with_the_ions_clamped": {"e33_C_per_m2": 0.7, "C33_GPa": 436}, "ions'_part_of_e33_C_per_m2": {"linear": -1.73, "between strains of ±0.5%": -1.73}}}, "tetragonal (P4₂/nmc)": {"orientation": "It has its fourfold axis along the film's normal.", "mean_static_permittivity": {"r²SCAN+rVV10": 41.4, "PBEsol": 42.2, "LDA": 43.4}, "static_permittivity_normal_to_the_film": {"r²SCAN+rVV10": 18.6, "PBEsol": 20.0, "LDA": 20.9}, "static_permittivity's_principal_values": {"r²SCAN+rVV10": [18.6, 48.1, 57.6], "PBEsol": [20.0, 48.2, 58.5], "LDA": [20.8, 50.2, 59.2]}, "mean_optical_permittivity": {"r²SCAN+rVV10": 5.14, "r²SCAN": 5.08, "PBEsol": 5.61, "LDA": 5.66}, "gap_eV": {"r²SCAN+rVV10": 3.9, "r²SCAN": 3.93, "PBEsol": 3.48, "LDA": 3.39, "HSE06": 5.18}, "lattice_constants_A": {"r²SCAN+rVV10": [5.159, 4.94, 5.242], "r²SCAN": [5.182, 4.951, 5.276], "PBEsol": [5.144, 4.929, 5.225], "LDA": [5.097, 4.895, 5.143]}, "share_of_Hf_and_Zr_with_eight_bonds_of_those_that_vacancies_allow": {"r²SCAN+rVV10": 0.8, "r²SCAN": 0.73, "PBEsol": 0.8, "LDA": 1.0}, "no_value": {"r²SCAN": "It has a vibration that is unstable or too flat to judge, so nothing is given in which the ions move."}, "what_explains_them_in_r²SCAN+rVV10": {"angles_deg": [88.5, 89.6, 90.0], "volume_per_cation_site_A3": 33.38, "density_g_per_cm3": 5.995, "by_element": {"Ti": {"coordination": 4.2, "bond_A": 1.881, "bader_charge_e": 2.33, "mean_born_charge_e": 5.15, "shift_against_O_pm_per_MV_per_cm": 1.05}, "Zr": {"coordination": 6.5, "bond_A": 2.137, "bader_charge_e": 2.69, "mean_born_charge_e": 5.44, "shift_against_O_pm_per_MV_per_cm": 0.51}, "O": {"coordination": 3.1, "bond_A": 2.118, "bader_charge_e": -1.34, "mean_born_charge_e": -2.71}}, "mean_stress_in_the_plane_GPa": -3.0, "anions'_mean_tetragonal_shift_along_a_b_c_A": [0.0, 0.03, 0.3], "effective_polar_frequency_per_cm": 232, "ions'_part_of_the_permittivity_33": {"linear": 13.9, "between fields of ±1 MV/cm": 13.9}}}, "monoclinic (P2₁/c)": {"orientation": "It has its long axis (when stress-free) along the film's normal and its twofold axis in the film's plane.", "mean_static_permittivity": {"r²SCAN+rVV10": 20.1, "r²SCAN": 20.5, "PBEsol": 20.8, "LDA": 19.6}, "static_permittivity_normal_to_the_film": {"r²SCAN+rVV10": 16.6, "r²SCAN": 16.9, "PBEsol": 17.1, "LDA": 16.2}, "static_permittivity's_principal_values": {"r²SCAN+rVV10": [16.3, 21.5, 22.5], "r²SCAN": [16.5, 22.1, 22.9], "PBEsol": [16.8, 22.1, 23.4], "LDA": [16.0, 20.7, 22.1]}, "mean_optical_permittivity": {"r²SCAN+rVV10": 5.03, "r²SCAN": 5.0, "PBEsol": 5.47, "LDA": 5.47}, "gap_eV": {"r²SCAN+rVV10": 3.57, "r²SCAN": 3.54, "PBEsol": 3.12, "LDA": 3.15, "HSE06": 4.81}, "lattice_constants_A": {"r²SCAN+rVV10": [5.159, 4.94, 5.342], "r²SCAN": [5.182, 4.951, 5.373], "PBEsol": [5.144, 4.929, 5.352], "LDA": [5.097, 4.895, 5.302]}, "what_explains_them_in_r²SCAN+rVV10": {"angles_deg": [97.8, 90.0, 90.0], "volume_per_cation_site_A3": 33.72, "density_g_per_cm3": 5.935, "by_element": {"Ti": {"coordination": 5.8, "bond_A": 2.0, "bader_charge_e": 2.35, "mean_born_charge_e": 5.24, "shift_against_O_pm_per_MV_per_cm": 0.65}, "Zr": {"coordination": 6.7, "bond_A": 2.122, "bader_charge_e": 2.68, "mean_born_charge_e": 5.34, "shift_against_O_pm_per_MV_per_cm": 0.45}, "O": {"coordination": 3.4, "bond_A": 2.113, "bader_charge_e": -1.33, "mean_born_charge_e": -2.67}}, "mean_stress_in_the_plane_GPa": -8.9, "effective_polar_frequency_per_cm": 360, "ions'_part_of_the_permittivity_33": {"linear": 11.9, "between fields of ±1 MV/cm": 11.9}}}}, "changes": {"from": "ZrO2 with Ti on 6.25% of the cation sites, as a (001) film at 0% biaxial strain", "the polar phase's static permittivity normal to the film": {"r²SCAN+rVV10": -2.9, "r²SCAN": -2.6, "PBEsol": -2.8, "LDA": -1.4, "methods_agree_on_the_sign": "yes"}, "the polar phase's e33, in C/m²": {"r²SCAN+rVV10": 1.15, "r²SCAN": 1.01, "PBEsol": 1.07, "LDA": 0.77, "methods_agree_on_the_sign": "yes"}, "the polar phase's d33 with its plane clamped, in pm/V": {"r²SCAN+rVV10": 3.54, "r²SCAN": 3.11, "PBEsol": 3.37, "LDA": 2.4, "methods_agree_on_the_sign": "yes"}, "the monoclinic phase's static permittivity normal to the film, with its long axis (when stress-free) along the film's normal and its twofold axis in the film's plane": {"r²SCAN+rVV10": -0.6, "r²SCAN": -0.8, "PBEsol": -0.7, "LDA": -0.5, "methods_agree_on_the_sign": "yes"}}, "r²SCAN+rVV10_structure_of_the_polar_phase": {"cell_A": [[10.318, 0.0, 0.0], [0.0, 9.879, 0.0], [-0.002, -0.043, 10.263]], "fractional_positions": {"Ti": "0.9816 0.9933 0.0002; 0.7685 0.4935 0.7495", "Zr": "0.9835 0.9904 0.5003; 0.0143 0.7609 0.7523; 0.0156 0.7606 0.2488; 0.9821 0.4895 0.9973; 0.9831 0.4915 0.5027; 0.0123 0.2584 0.7494; 0.0156 0.2584 0.2505; 0.7676 0.9894 0.7526; 0.7673 0.9916 0.2474; 0.7373 0.7585 0.9997; 0.7348 0.7583 0.5001; 0.7669 0.4896 0.2510; 0.7346 0.2591 0.9978; 0.7352 0.2624 0.5037; 0.4852 0.9886 0.9985; 0.4851 0.9911 0.5002; 0.5155 0.7566 0.7473; 0.5164 0.7589 0.2500; 0.4846 0.4898 0.0002; 0.4844 0.4904 0.5010; 0.5179 0.2624 0.7510; 0.5168 0.2593 0.2507; 0.2654 0.9908 0.7516; 0.2658 0.9893 0.2496; 0.2312 0.7618 0.0013; 0.2338 0.7598 0.5003; 0.2646 0.4903 0.7506; 0.2654 0.4896 0.2482; 0.2338 0.2557 0.9974; 0.2342 0.2599 0.5000", "O": "0.8697 0.8528 0.8753; 0.8810 0.8536 0.6246; 0.8681 0.8536 0.3731; 0.8865 0.8577 0.1197; 0.9302 0.5848 0.8119; 0.8115 0.5865 0.5737; 0.9345 0.5888 0.3200; 0.8157 0.5882 0.0700; 0.8625 0.3588 0.8697; 0.8797 0.3566 0.6268; 0.8699 0.3524 0.3750; 0.8821 0.3504 0.1222; 0.9372 0.0871 0.8258; 0.8164 0.0904 0.5721; 0.9360 0.0874 0.3177; 0.8196 0.0834 0.0598; 0.6195 0.8894 0.8731; 0.6323 0.8978 0.6245; 0.6197 0.8977 0.3736; 0.6334 0.8951 0.1232; 0.6889 0.6499 0.8091; 0.5616 0.6664 0.5611; 0.6858 0.6619 0.3160; 0.5655 0.6627 0.0636; 0.6207 0.3980 0.8747; 0.6357 0.4033 0.6310; 0.6199 0.3972 0.3771; 0.6318 0.3963 0.1253; 0.6845 0.1601 0.8175; 0.5646 0.1667 0.5654; 0.6877 0.1635 0.3159; 0.5671 0.1602 0.0671; 0.3673 0.8521 0.8743; 0.3812 0.8535 0.6253; 0.3695 0.8527 0.3750; 0.3816 0.8527 0.1245; 0.4352 0.5864 0.8150; 0.3135 0.5874 0.5669; 0.4359 0.5859 0.3148; 0.3134 0.5869 0.0650; 0.3681 0.3529 0.8751; 0.3816 0.3537 0.6253; 0.3690 0.3533 0.3748; 0.3815 0.3512 0.1240; 0.4369 0.0873 0.8164; 0.3139 0.0867 0.5649; 0.4363 0.0870 0.3158; 0.3153 0.0858 0.0647; 0.1133 0.9023 0.8807; 0.1303 0.8975 0.6270; 0.1192 0.8973 0.3755; 0.1290 0.8980 0.1245; 0.1826 0.6638 0.8172; 0.0634 0.6644 0.5663; 0.1859 0.6634 0.3146; 0.0642 0.6593 0.0671; 0.1162 0.3955 0.8736; 0.1306 0.3974 0.6245; 0.1183 0.3975 0.3741; 0.1303 0.3899 0.1222; 0.1870 0.1658 0.8110; 0.0631 0.1640 0.5650; 0.1860 0.1634 0.3135; 0.0618 0.1486 0.0601"}}, "notes_on_the_results": {"doubts": ["In r²SCAN the tetragonal cell has distorted with the cell's own period, and only 73% of the Hf and Zr that could have eight bonds keep them. That can halve its permittivity. The other methods are in a less distorted form."]}, "run_times": ["one phase's search with PET-MAD, and its r²SCAN+rVV10 relaxations in our DFT code, 3 runs (96 atoms): 182 to 256 s each on 4 vCPUs (AMD EPYC).", "one phase's search with PET-MAD, and its r²SCAN+rVV10 relaxations in our DFT code, 3 runs (96 atoms): 153 to 259 s each on 8 vCPUs (AMD EPYC).", "one phase's r²SCAN+rVV10 relaxations in our DFT code as a clamped film, with starts and steps from PET-MAD, 3 runs (96 atoms): 143 to 651 s each on 8 vCPUs (AMD EPYC, Intel Xeon).", "r²SCAN+rVV10 relaxations and responses to fields and strains, for 3 phases, in our DFT code (96 atoms): 2,543 s on 16 vCPUs (Intel Xeon).", "the phases relaxed again in r²SCAN, in our DFT code, with steps from PET-MAD (96 atoms): 157 s on 8 vCPUs (AMD EPYC).", "r²SCAN relaxations and responses to fields and strains, for 3 phases, in our DFT code (96 atoms): 2,107 s on 16 vCPUs (Intel Xeon).", "the phases relaxed again in PBEsol, in our DFT code, with steps from PET-MAD (96 atoms): 190 s on 8 vCPUs (AMD EPYC 9755).", "PBEsol relaxations and responses to fields and strains, for 3 phases, in our DFT code (96 atoms): 915 s on 16 vCPUs (AMD EPYC).", "the phases relaxed again in LDA, in our DFT code, with steps from PET-MAD (96 atoms): 277 s on 8 vCPUs (Intel Xeon).", "LDA relaxations and responses to fields and strains, for 3 phases, in our DFT code (96 atoms): 1,559 s on 16 vCPUs (AMD EPYC 9755).", "HSE06 single points in our DFT code, with a search for lower electronic states (96 atoms): 1,645 s on 16 vCPUs (Intel Xeon)."]}